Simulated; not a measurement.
{"series": "Ions by the loss of Br from SeBrX, in the gas", "what_changes": "the ligand X", "about": "These values are gathered from the members' own records, and the series may have further members that aren't given here. A pair of members is compared in the methods that have both. The methods disagree on it if two put it in opposite orders, each by more than any stated margin, and it's otherwise too close to tell if one is within that margin. Signs are counted likewise. A percentage is null where the mean size is within the margin. Agreement between methods doesn't show that they're right.", "quantities": [{"quantity": "the threshold at 0 K of dissociative attachment, with the electron on what is lost, in eV", "methods_and_checks": ["A threshold is the least energy that an electron has to bring for the parts at rest, with no barrier or resonance calculated, and a negative one means that the step gives out energy. Single points in PySCF, in a triple-zeta basis with diffuse functions (quadruple zeta for CCSD(T)), on ωB97X-D3(BJ) structures, with a shared spin–orbit shift and, unless the value is vertical, zero-point energy. A member may never have been made. Each ion has the lowest form that any start reached. Other isomers weren't searched for, and may lie lower. Thresholds of attachment aren't checked against measurements."], "members": [{"member": "e⁻ + SeHBr → SeH + Br⁻ (X = H)", "ωB97M-V": -1.24, "PBE0-D3(BJ)": -1.11, "r²SCAN-D4": -1.18, "B2GP-PLYP-D3(BJ)": -1.21, "CCSD(T)": -1.23}, {"member": "e⁻ + SeMeBr → SeMe + Br⁻ (X = Me)", "ωB97M-V": -1.15, "PBE0-D3(BJ)": -1.03, "r²SCAN-D4": -1.1, "B2GP-PLYP-D3(BJ)": -1.11, "CCSD(T)": -1.12}, {"member": "e⁻ + SeBr2 → SeBr + Br⁻ (X = Br)", "ωB97M-V": -1.34, "PBE0-D3(BJ)": -1.21, "r²SCAN-D4": -1.27, "B2GP-PLYP-D3(BJ)": -1.28, "CCSD(T)": -1.32}, {"member": "e⁻ + SeBr(NH2) → Se(NH2) + Br⁻ (X = NH2, amido)", "ωB97M-V": -1.24, "PBE0-D3(BJ)": -1.11, "r²SCAN-D4": -1.15, "B2GP-PLYP-D3(BJ)": -1.19, "CCSD(T)": -1.19}], "agreement": {"margin": 0.05, "all methods": {"on_each_member's_sign": {"agree": 4, "disagree": 0}, "on_each_pair's_order": {"agree": 4, "disagree": 0, "too_close_to_tell": 2}}, "PBE0-D3(BJ) against ωB97M-V": {"on_each_member's_sign": {"agree": 4, "disagree": 0}, "on_each_pair's_order": {"agree": 5, "disagree": 0, "too_close_to_tell": 1}, "mean_difference": 0.127, "mean_absolute_difference_as_percent_of_the_mean_size": 10.3, "mean_absolute_difference_in_changes_between_members_as_percent_of_their_mean_size": 5.3}, "r²SCAN-D4 against ωB97M-V": {"on_each_member's_sign": {"agree": 4, "disagree": 0}, "on_each_pair's_order": {"agree": 4, "disagree": 0, "too_close_to_tell": 2}, "mean_difference": 0.0675, "mean_absolute_difference_as_percent_of_the_mean_size": 5.4, "mean_absolute_difference_in_changes_between_members_as_percent_of_their_mean_size": 22.8}, "B2GP-PLYP-D3(BJ) against ωB97M-V": {"on_each_member's_sign": {"agree": 4, "disagree": 0}, "on_each_pair's_order": {"agree": 5, "disagree": 0, "too_close_to_tell": 1}, "mean_difference": 0.045, "mean_absolute_difference_as_percent_of_the_mean_size": 3.6, "mean_absolute_difference_in_changes_between_members_as_percent_of_their_mean_size": 17.5}, "CCSD(T) against ωB97M-V": {"on_each_member's_sign": {"agree": 4, "disagree": 0}, "on_each_pair's_order": {"agree": 5, "disagree": 0, "too_close_to_tell": 1}, "mean_difference": 0.0275, "mean_absolute_difference_as_percent_of_the_mean_size": 2.2, "mean_absolute_difference_in_changes_between_members_as_percent_of_their_mean_size": 22.8}}}, {"quantity": "the threshold at 0 K of dissociative ionisation, in eV", "methods_and_checks": ["A threshold is the least energy that an electron has to bring for the parts at rest, with no barrier or resonance calculated, and a negative one means that the step gives out energy. Single points in PySCF, in a triple-zeta basis with diffuse functions (quadruple zeta for CCSD(T)), on ωB97X-D3(BJ) structures, with a shared spin–orbit shift and, unless the value is vertical, zero-point energy. A member may never have been made. Each ion has the lowest form that any start reached. Other isomers weren't searched for, and may lie lower. The check that follows covers only the members that are marked as within it. On 16 measured thresholds of dissociative ionisation (of halomethanes, three hydrides and three carbonyls), ωB97M-V is off by a mean of 0.25 eV (2.1%), which passes the limit of 3% that was set beforehand, as do its trends."], "members": [{"member": "e⁻ + SeHBr → SeH⁺ + Br + 2 e⁻ (X = H)", "ωB97M-V": 11.77, "PBE0-D3(BJ)": 11.94, "r²SCAN-D4": 11.96, "B2GP-PLYP-D3(BJ)": 11.74, "CCSD(T)": 11.78}, {"member": "e⁻ + SeMeBr → SeMe⁺ + Br + 2 e⁻ (X = Me)", "ωB97M-V": 10.93, "PBE0-D3(BJ)": 11.04, "r²SCAN-D4": 11.04, "B2GP-PLYP-D3(BJ)": 10.94, "CCSD(T)": 11.0}, {"member": "e⁻ + SeBr2 → SeBr⁺ + Br + 2 e⁻ (X = Br)", "ωB97M-V": 11.02, "PBE0-D3(BJ)": 11.11, "r²SCAN-D4": 11.07, "B2GP-PLYP-D3(BJ)": 11.0, "CCSD(T)": 11.06}, {"member": "e⁻ + SeBr(NH2) → Se(NH2)⁺ + Br + 2 e⁻ (X = NH2, amido)", "note": "In ωB97M-V, Se(NH2)⁺ is a mixture of spins (⟨S²⟩ is 0.27, against 0.00 for a pure singlet), and no energy is corrected for that.", "ωB97M-V": 10.53, "PBE0-D3(BJ)": 10.75, "r²SCAN-D4": 10.78, "B2GP-PLYP-D3(BJ)": 10.6, "CCSD(T)": 10.55}], "agreement": {"margin": 0.05, "all methods": {"on_each_member's_sign": {"agree": 4, "disagree": 0}, "on_each_pair's_order": {"agree": 5, "disagree": 0, "too_close_to_tell": 1}}, "PBE0-D3(BJ) against ωB97M-V": {"on_each_member's_sign": {"agree": 4, "disagree": 0}, "on_each_pair's_order": {"agree": 6, "disagree": 0}, "mean_difference": 0.147, "mean_absolute_difference_as_percent_of_the_mean_size": 1.3, "mean_absolute_difference_in_changes_between_members_as_percent_of_their_mean_size": 11.8}, "r²SCAN-D4 against ωB97M-V": {"on_each_member's_sign": {"agree": 4, "disagree": 0}, "on_each_pair's_order": {"agree": 5, "disagree": 0, "too_close_to_tell": 1}, "mean_difference": 0.15, "mean_absolute_difference_as_percent_of_the_mean_size": 1.4, "mean_absolute_difference_in_changes_between_members_as_percent_of_their_mean_size": 17.8}, "B2GP-PLYP-D3(BJ) against ωB97M-V": {"on_each_member's_sign": {"agree": 4, "disagree": 0}, "on_each_pair's_order": {"agree": 6, "disagree": 0}, "mean_difference": 0.0075, "mean_absolute_difference_as_percent_of_the_mean_size": 0.3, "mean_absolute_difference_in_changes_between_members_as_percent_of_their_mean_size": 8.7}, "CCSD(T) against ωB97M-V": {"on_each_member's_sign": {"agree": 4, "disagree": 0}, "on_each_pair's_order": {"agree": 6, "disagree": 0}, "mean_difference": 0.035, "mean_absolute_difference_as_percent_of_the_mean_size": 0.3, "mean_absolute_difference_in_changes_between_members_as_percent_of_their_mean_size": 5.2}}}, {"quantity": "the threshold at 0 K of dissociative attachment, with the electron on what remains, in eV", "methods_and_checks": ["A threshold is the least energy that an electron has to bring for the parts at rest, with no barrier or resonance calculated, and a negative one means that the step gives out energy. Single points in PySCF, in a triple-zeta basis with diffuse functions (quadruple zeta for CCSD(T)), on ωB97X-D3(BJ) structures, with a shared spin–orbit shift and, unless the value is vertical, zero-point energy. A member may never have been made. Each ion has the lowest form that any start reached. Other isomers weren't searched for, and may lie lower. Thresholds of attachment aren't checked against measurements."], "members": [{"member": "e⁻ + SeHBr → SeH⁻ + Br (X = H)", "ωB97M-V": -0.08, "PBE0-D3(BJ)": 0.07, "r²SCAN-D4": 0.03, "B2GP-PLYP-D3(BJ)": -0.04, "CCSD(T)": -0.09}, {"member": "e⁻ + SeMeBr → SeMe⁻ + Br (X = Me)", "ωB97M-V": 0.43, "PBE0-D3(BJ)": 0.6, "r²SCAN-D4": 0.57, "B2GP-PLYP-D3(BJ)": 0.48, "CCSD(T)": 0.42}, {"member": "e⁻ + SeBr2 → SeBr⁻ + Br (X = Br)", "ωB97M-V": -0.52, "PBE0-D3(BJ)": -0.3, "r²SCAN-D4": -0.29, "B2GP-PLYP-D3(BJ)": -0.44, "CCSD(T)": -0.52}, {"member": "e⁻ + SeBr(NH2) → Se(NH2)⁻ + Br (X = NH2, amido)", "ωB97M-V": 0.68, "PBE0-D3(BJ)": 0.9, "r²SCAN-D4": 0.9, "B2GP-PLYP-D3(BJ)": 0.74, "CCSD(T)": 0.66}], "agreement": {"margin": 0.05, "all methods": {"on_each_member's_sign": {"agree": 3, "disagree": 1}, "on_each_pair's_order": {"agree": 6, "disagree": 0}}, "PBE0-D3(BJ) against ωB97M-V": {"on_each_member's_sign": {"agree": 3, "disagree": 1}, "on_each_pair's_order": {"agree": 6, "disagree": 0}, "mean_difference": 0.19, "mean_absolute_difference_as_percent_of_the_mean_size": 44.4, "mean_absolute_difference_in_changes_between_members_as_percent_of_their_mean_size": 6.3}, "r²SCAN-D4 against ωB97M-V": {"on_each_member's_sign": {"agree": 3, "disagree": 0, "too_close_to_tell": 1}, "on_each_pair's_order": {"agree": 6, "disagree": 0}, "mean_difference": 0.175, "mean_absolute_difference_as_percent_of_the_mean_size": 40.9, "mean_absolute_difference_in_changes_between_members_as_percent_of_their_mean_size": 10.7}, "B2GP-PLYP-D3(BJ) against ωB97M-V": {"on_each_member's_sign": {"agree": 3, "disagree": 0, "too_close_to_tell": 1}, "on_each_pair's_order": {"agree": 6, "disagree": 0}, "mean_difference": 0.0575, "mean_absolute_difference_as_percent_of_the_mean_size": 13.5, "mean_absolute_difference_in_changes_between_members_as_percent_of_their_mean_size": 3.2}, "CCSD(T) against ωB97M-V": {"on_each_member's_sign": {"agree": 4, "disagree": 0}, "on_each_pair's_order": {"agree": 6, "disagree": 0}, "mean_difference": -0.01, "mean_absolute_difference_as_percent_of_the_mean_size": 2.3, "mean_absolute_difference_in_changes_between_members_as_percent_of_their_mean_size": 1.5}}}]}